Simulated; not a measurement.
{"formula": "Mg2ScCr3Se8", "space_group": "R-3m", "property": "phonon spectrum", "method": {"name": "harmonic phonons by finite displacements in r²SCAN", "program": "The DFT code for the forces and phonopy 4.13 for the interpolation, with our own scripts for the force constants and sums", "known_error": "In our tests of r²SCAN on magnetic insulators, mostly with a U, the highest optical frequency at Γ, without any longitudinal shift, was typically 1% from the measured one and at worst 35% (17 crystals), and the entropy, which lacks the spins' part, up to 22% too low (4)."}, "notes": ["The force constants are from frozen waves at 4 distinct wavevectors, on a superlattice that is at least 15 Å across.", "The LO–TO splitting is from Born charges and ε∞ found by perturbation theory with PBEsol+U, on the crystal as relaxed in PBEsol+U, with a U of 2.8 eV on Cr, so the longitudinal modes and the highest frequency are less sure than the rest.", "The optical frequencies at Γ are without the shift of the longitudinal modes.", "The sums over the modes are given whether or not the crystal survives to each temperature, and leave out anharmonicity, thermal expansion and the spins' part.", "An instability between the calculated wavevectors could be missed, as could a weak one to a uniform strain.", "The Debye temperature is that of a Debye spectrum with the same mean frequency, and can lie far from the usual one, which rests on the sound waves.", "The dispersion's lines are in the reciprocal axes of the conventional cell, and run from Γ up to the wave that doubles the primitive cell. A point with * is interpolated, which is least sure for the lowest branches, and can make a real mode imaginary. At ζ = 0 the longitudinal modes have their shift for that direction.", "Wavevectors q are in the reciprocal axes of the conventional cell.", "The remaining notes are on the crystal's structure and ground state.", "r²SCAN can choose the wrong magnetic order, or give one to a crystal that really has none."], "caution": "The crystal's structure or ground state is in some doubt; see the notes after the results.", "structure": {"cell": {"a": 7.665, "c": 18.763}, "sites": [["Mg", "6c", 0, 0, 0.3758], ["Sc", "3a", 0, 0, 0], ["Cr", "9d", 0.5, 0, 0.5], ["Se", "6c", 0, 0, 0.2376], ["Se", "18h", 0.155, 0.845, 0.0915]], "relaxed_in": "r²SCAN", "starting_structure": "a calculated one, made by putting other elements into a structure from the Materials Project or the Crystallography Open Database and relaxing it with the learned potential PET-OMat"}, "values": {"has_imaginary_modes": false, "highest_frequency_cm-1": 318, "optical_frequencies_at_gamma_cm-1": [82, 82, 88, 91, 95, 95, 124, 124, 124, 131, 132, 132, 138, 138, 142, 142, 169, 169, 177, 184, 214, 214, 220, 223, 223, 228, 237, 238, 238, 264, 272, 281, 284, 284, 286, 287, 287, 296, 296], "highest_longitudinal_frequency_at_gamma_cm-1": 307, "frequencies_at_zone_boundary_cm-1": {"q = (1/2, 0, 1/2)": [44, 46, 74, 74, 76, 94, 99, 104, 109, 114, 119, 125, 138, 138, 142, 146, 147, 147, 153, 154, 161, 172, 184, 197, 216, 218, 219, 232, 233, 236, 238, 252, 259, 262, 267, 273, 274, 288, 288, 289, 298, 313], "q = (0, 0, 3/2)": [47, 47, 65, 65, 83, 106, 108, 109, 109, 120, 120, 135, 135, 135, 136, 140, 140, 154, 158, 158, 160, 160, 184, 185, 219, 219, 223, 237, 237, 240, 240, 255, 258, 258, 274, 276, 282, 289, 289, 289, 289, 318], "q = (0, 1/2, 1)": [56, 68, 70, 72, 93, 102, 104, 105, 110, 114, 123, 125, 132, 140, 145, 147, 148, 148, 152, 156, 158, 166, 181, 183, 217, 218, 227, 230, 238, 244, 249, 253, 255, 257, 268, 270, 275, 278, 285, 290, 301, 304]}, "dispersion_cm-1": {"(ζ, 0, 0)": {"ζ = 0": [0, 0, 0, 82, 82, 88, 91, 95, 98, 124, 124, 124, 131, 132, 132, 138, 138, 142, 142, 169, 169, 177, 184, 214, 214, 220, 223, 223, 228, 237, 238, 245, 264, 272, 281, 284, 285, 286, 287, 296, 296, 307], "ζ = 3/4*": [43, 57, 70, 78, 87, 88, 98, 99, 111, 113, 121, 134, 137, 139, 141, 143, 144, 148, 155, 158, 161, 162, 184, 191, 219, 219, 221, 230, 236, 240, 240, 258, 259, 261, 271, 277, 281, 285, 287, 292, 294, 308], "ζ = 3/2": [56, 68, 70, 72, 93, 102, 104, 105, 110, 114, 123, 125, 132, 140, 145, 147, 148, 148, 152, 156, 158, 166, 181, 183, 217, 218, 227, 230, 238, 244, 249, 253, 255, 257, 268, 270, 275, 278, 285, 290, 301, 304]}, "(ζ, ζ, 0)": {"ζ = 0": [0, 0, 0, 82, 82, 88, 91, 95, 98, 124, 124, 124, 131, 132, 132, 138, 138, 142, 142, 169, 169, 177, 184, 214, 214, 220, 223, 223, 228, 237, 238, 245, 264, 272, 281, 284, 285, 286, 287, 296, 296, 307], "ζ = 1/3*": [51, 71, 75, 77, 85, 89, 100, 102, 107, 111, 127, 128, 137, 140, 144, 144, 146, 148, 150, 156, 159, 171, 183, 186, 216, 218, 223, 232, 238, 243, 244, 245, 256, 261, 265, 273, 275, 283, 288, 289, 298, 307], "ζ = 1/2": [56, 68, 70, 72, 93, 102, 104, 105, 110, 114, 123, 125, 132, 140, 145, 147, 148, 148, 152, 156, 158, 166, 181, 183, 217, 218, 227, 230, 238, 244, 249, 253, 255, 257, 268, 270, 275, 278, 285, 290, 301, 304]}, "(0, 0, ζ)": {"ζ = 0": [0, 0, 0, 82, 82, 88, 92, 95, 95, 124, 124, 124, 131, 132, 132, 138, 138, 142, 142, 169, 169, 177, 190, 214, 214, 220, 223, 223, 228, 238, 238, 246, 271, 281, 284, 284, 286, 287, 287, 296, 296, 307], "ζ = 3/4*": [28, 28, 64, 78, 78, 86, 100, 100, 102, 120, 120, 130, 132, 132, 133, 140, 140, 154, 154, 165, 165, 166, 187, 203, 217, 217, 226, 227, 227, 238, 238, 256, 269, 275, 275, 278, 286, 286, 286, 294, 294, 313], "ζ = 3/2": [47, 47, 65, 65, 83, 106, 108, 109, 109, 120, 120, 135, 135, 135, 136, 140, 140, 154, 158, 158, 160, 160, 184, 185, 219, 219, 223, 237, 237, 240, 240, 255, 258, 258, 274, 276, 282, 289, 289, 289, 289, 318]}}, "density_of_states": {"bin_width_cm-1": 20, "percent_of_modes": [0, 1, 3, 6, 7, 8, 8, 16, 3, 4, 5, 9, 7, 9, 10, 3]}, "mean_frequency_cm-1": 182, "mean_frequency_by_element_cm-1": {"Mg": 247, "Sc": 204, "Cr": 215, "Se": 150}, "debye_temperature_of_the_mean_frequency_K": 348, "widest_gap_cm-1": 0, "zero_point_energy_meV_per_atom": 33.8, "vibrational_free_energy_meV_per_atom": {"50 K": 33, "100 K": 30, "200 K": 12, "298 K": -16, "600 K": -144, "1000 K": -374}, "vibrational_entropy_J_per_K_mol_atoms": {"50 K": 3.0, "100 K": 10.1, "200 K": 22.9, "298 K": 31.8, "600 K": 48.6, "1000 K": 61.2}, "isochoric_heat_capacity_J_per_K_mol_atoms": {"50 K": 6.3, "100 K": 14.7, "200 K": 21.3, "298 K": 23.2, "600 K": 24.5, "1000 K": 24.8}, "isochoric_specific_heat_at_298_K_J_per_g_K": 0.368, "mean_on_site_force_constant_N_per_m": {"Mg": 95, "Sc": 126, "Cr": 154, "Se": 123}, "rms_displacement_along_one_axis_at_298_K_Å": {"Mg": 0.103, "Sc": 0.105, "Cr": 0.087, "Se": 0.093}, "rms_displacement_along_one_axis_at_0_K_Å": {"Mg": 0.058, "Sc": 0.049, "Cr": 0.043, "Se": 0.042}, "rms_displacement_by_axis_at_298_K_Å": {"Mg": {"c": 0.104, "perpendicular to c": 0.103}, "Sc": {"c": 0.097, "perpendicular to c": 0.109}, "Cr": {"c": 0.089, "perpendicular to c": 0.086}, "Se": {"c": 0.094, "perpendicular to c": 0.092}}}, "ground_state": {"method": "r²SCAN", "program": "dft", "energy_above_hull_meV_per_atom": 21, "magnetic_order": "antiferromagnetic"}, "notes_on_the_results": {"notes": ["The zone's boundary is listed only where a wave doubles the cell. The softest mode there has 74% of its kinetic energy on Se and 14% on Cr, and moves the atoms mostly along c.", "The spectrum has no gap wider than 6 cm⁻¹.", "The forces are those of its calculated antiferromagnetic order at 0 K.", "The remaining notes are on the crystal's structure and ground state.", "Without a U, the gap in r²SCAN of a compound with moments on an open d shell can be several times too narrow."]}, "run_times": {"this_property": ["r²SCAN single point (28 atoms, 32 k-points, spin-polarised): 65 s on 4 vCPUs (Intel Xeon 6975P-C).", "r²SCAN single point, 48 runs (spin-polarised): from 46 s (28 atoms, 32 k-points) to 2.3 min (56 atoms, 16 k-points) on 16 vCPUs (AMD EPYC), summing to 78 min.", "PBEsol+U single point, 3 runs (28 atoms, spin-polarised): from 18 s (25 k-points) to 1.7 min (128 k-points) on 4 vCPUs, summing to 2.4 min.", "PBEsol+U relaxation (28 atoms, 32 k-points, spin-polarised, 5 steps): 46 s on 4 vCPUs (AMD EPYC 9R45).", "PBEsol+U single point with band energies, 3 runs (28 atoms, 64 k-points, spin-polarised): from 46 s (bands at 11 k-points) to 2.2 min (bands at 39 k-points) on 4 vCPUs, summing to 5.0 min.", "PBEsol+U DFPT permittivity and Born charges with their ground state (28 atoms, 32 k-points, 108-point k-mesh for the density and further k-points of its own for the field's response, spin-polarised): 21 s on one H100 GPU.", "phonopy, phonon spectrum and thermal properties from given force constants (14 atoms): 4 s on 4 vCPUs (Intel Xeon).", "phonopy, phonon density of states from given force constants (14 atoms): 2 s on 4 vCPUs (Intel Xeon).", "phonopy, phonon dispersion from given force constants (14 atoms): 1 s on 4 vCPUs (Intel Xeon).", "Together these used 21 vCPU-hours and 21 s of an H100."]}}